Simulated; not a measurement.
{"formula": "TlPuSn2Br8", "space_group": "P-1", "property": "orbital make-up of the electronic states", "method": {"name": "r²SCAN+U (U = 1 eV on Pu), with Löwdin's projections of the states", "program": "dft", "known_error": "We haven't tested it with a U on an f shell, and without a U another choice of orbitals often changes a share by 10 to 60% of itself, and typically moves a centre by 0.1 eV, or by 0.3 for an early metal's d and 0.7 for a metal's p."}, "notes": ["The DFT code projects the states on free atoms' orbitals, made orthogonal by Löwdin's method, and our own script averages over energy, so counts and shares are approximate.", "A shell's centre is the mean energy of the middle 80% of its filled states, over all its element's atoms, and its marks are the means around their 10% and 90% points. Its count includes its share of the bonds, so a formally empty shell has one too.", "Energies are from the valence-band top, and states are counted down to −12 eV, or −17 for Tl 6s, Tl 6p, Pu 6d, Sn 5s, Sn 5p and Br 4p. A shell may have gaps between its marks, so its centre is a mean and needn't be a level. Weight in a distant band can pull a mark far out, and the centre too.", "The U lowers the filled states of the shell that it acts on and raises the empty ones, so these figures depend on its size.", "In reality the 5f states of Pu are much changed by spin–orbit coupling and by correlation, which are left out, so their figures are only a rough guide.", "The shares of the highest filled and the lowest empty state are means over any states that are degenerate with them. Those within 0.3 eV can differ, since a flatter band nearby can outweigh that state.", "The rest of the states lies in shells that aren't named, such as most elements' outer s, or in no orbital, as between the atoms. Most metals' empty p shells aren't projected on, so their neighbours' counts and shares take in part of that weight.", "The d shell of Pu is wide enough to take in part of the neighbours' states, so its weight in the filled states can be too high.", "These states are calculated without spin–orbit coupling, which would split Br 4p, Sn 5p and Tl 6p.", "The remaining notes are on the crystal's structure and ground state.", "r²SCAN+U can choose the wrong magnetic order, or give one to a crystal that really has none."], "caution": "The crystal's structure or ground state is in some doubt; see the notes after the results.", "values": {"filled_shells": {"Tl 6s": {"electrons_per_atom": 2.0, "centre_eV": -3.69, "lower_mark_eV": -4.8, "upper_mark_eV": -0.7}, "Tl 6p": {"electrons_per_atom": 0.8, "centre_eV": null, "lower_mark_eV": null, "upper_mark_eV": -1.5}, "Pu 6d": {"electrons_per_atom": 1.8, "centre_eV": null, "lower_mark_eV": null, "upper_mark_eV": -1.4}, "Pu 5f": {"electrons_per_atom": 5.2, "centre_eV": -0.83, "lower_mark_eV": -2.1, "upper_mark_eV": -0.3}, "Sn 5s": {"electrons_per_atom": 1.9, "centre_eV": -5.05, "lower_mark_eV": -7.2, "upper_mark_eV": -0.5}, "Sn 5p": {"electrons_per_atom": 1.4, "centre_eV": null, "lower_mark_eV": null, "upper_mark_eV": -1.4}, "Br 4p": {"electrons_per_atom": 5.3, "centre_eV": -2.12, "lower_mark_eV": -3.6, "upper_mark_eV": -1.0}}, "shares_within_0.3_eV_of_the_valence_band_top_percent": {"Pu 5f": 56, "Br 4p": 30, "Sn 5s": 8, "Sn 5p": 2, "Tl 6s": 2, "the rest": 1}, "shares_within_0.3_eV_of_the_conduction_band_bottom_percent": {"Pu 5f": 91, "Br 4p": 6, "Sn 5p": 1, "the rest": 1}, "shares_of_the_highest_filled_state_percent": {"Br 4p": 53, "Pu 5f": 21, "Sn 5s": 15, "Tl 6s": 6, "Sn 5p": 3, "the rest": 1}, "shares_of_the_lowest_empty_state_percent": {"Pu 5f": 92, "Br 4p": 4, "Sn 5p": 3, "the rest": 2}, "other_spins_edge_below_the_valence_band_top_eV": 0.23, "other_spins_edge_above_the_conduction_band_bottom_eV": 1.31, "top_and_bottom_have_opposite_spins": false}, "structure": {"cell": {"a": 6.672, "b": 7.234, "c": 9.388, "alpha": 86.12, "beta": 88.35, "gamma": 88.91}, "sites": [["Tl", "1a", 0, 0, 0], ["Pu", "1b", 0, 0, 0.5], ["Sn", "2i", 0.4984, 0.5113, 0.7538], ["Br", "2i", 0.2351, 0.8285, 0.2805], ["Br", "2i", 0.2423, 0.3316, 0.4681], ["Br", "2i", 0.2632, 0.3712, 0.0456], ["Br", "2i", 0.2651, 0.8658, 0.7238]], "relaxed_in": "r²SCAN+U (U = 1 eV on Pu)", "starting_structure": "a calculated one from the Alexandria database"}, "ground_state": {"method": "r²SCAN+U", "program": "dft", "energy_above_hull_meV_per_atom": 45, "magnetic_order": "ferromagnetic", "kind_of_order_is_decided_in_this_method": false}, "notes_on_the_results": {"notes": ["Part of Tl 6p lies far down, among the s bands, which pull its lower mark down to −14.4 eV, and can pull its centre too, which comes out at −4.36 eV, so neither is given as a value.", "Part of Pu 6d lies far down, among the s bands, which pull its lower mark down to −14.4 eV, and can pull its centre too, which comes out at −4.75 eV, so neither is given as a value.", "Part of Sn 5p lies far down, among the s bands, which pull its lower mark down to −13.3 eV, and can pull its centre too, which comes out at −3.88 eV, so neither is given as a value.", "The remaining notes are on the crystal's structure and ground state.", "The crystal's relaxation moved far from the starting structure.", "The crystal's relaxation began in space group P2/m with 12 atoms in the primitive cell, and didn't keep that symmetry.", "The ground state's moments on plutonium are the spins alone, without the orbital moments that spin–orbit coupling brings. The real moments on plutonium, and their order, may be quite different, or they may vanish.", "The magnetic order is undecided, since the lowest states are too close to rank with confidence.", "The gap depends on the order: in r²SCAN+U and on the same k-points, another state, with opposed spins and no net moment, has a gap that is 0.11 eV wider.", "The electrons with a U may settle in several states, and this is the lowest that a search found in this cell. An order of f orbitals can distort a crystal far more here than it really does."]}, "run_times": {"this_property": ["r²SCAN+U single point with density of states (12 atoms, 48 k-points, 432-point k-mesh for the density of states, spin-polarised): 2.9 min on 16 vCPUs (Intel Xeon)."]}}